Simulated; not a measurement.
{"material": "amorphous SiO₂/largely crystalline HfO₂ with an oxide layer of 75% Y and 25% Sc", "family": "dipole layers between amorphous silica and largely crystalline hafnia", "design": {"dopant": "Y", "codopant": "Sc", "share": 25}, "added_cations_1e14_per_cm2": {"Sc": 1.81, "Y": 5.44}, "method": "Learned potentials made this structure. NEP89 quenched the two films, and PET-MAD relaxed them, and then, with every mass set to 25 u, melted the middle of the stack at 5000 K, held it at 3200 K for 4.5 ps, cooled it to 1400 K in 9 ps and then to 100 K, and relaxed it. r²SCAN at 500 eV (PAW, Γ point, dipole correction) then relaxed it for up to 12 steps, towards 0.12 eV/Å. Atoms tagged 0 stayed where the potentials put them, and those tagged 2 moved as one body. The undoped stacks' and crystalline oxides' values were calculated beforehand in the DFT code, with the same PAW files. A threshold shift is the vacuum step of a blank, which is the same stack with a layer of HfO₂, less this stack's.", "check_against_measurements": "This method missed its check: for six elements, differences between mean shifts were 0.32 V off, where 0.25 was allowed and predicting no change gives 0.44. That supports a large change's direction, and not its size. The other quantities are unchecked. Measured with Sc alone, in other stacks: −0.05 V for a whole film of its oxide, with fixed charge taken out (Adachi et al., ECS Transactions 11(4), 157, 2007). Measured with Y alone, in other stacks: −0.14 V for 0.1 nm of its oxide, and −0.22 V for 0.7 nm (Zheng et al., IEEE Transactions on Electron Devices, 2022).", "limits": "There is no silicon channel, gate metal or fixed charge, and the layer was put at the interface by hand. The potentials have no explicit long-range electrostatics. PET-MAD's energies favour large dipoles more than r²SCAN's do, so it probably exaggerates differences between layers. The slab's free faces can set its gap. The melt's height is fixed by an assumed volume for each oxide, which the added thickness mostly repeats.", "note": "This is one small glass. Its step scatters from glass to glass by 0.6 to 1.2 V, depending on the layer, so only the mean of many is a prediction. A state's shares are as the DFT code divides it among the atoms, and another division would give other shares.", "zero_of_the_shifts": "The blank only adds HfO₂ to HfO₂, which should shift nothing, yet its vacuum step lies 0.26 ± 0.05 V from that of the stack with no layer, for an unknown cause. So the zero of these shifts is unsure by about that much, and those from the blank were mostly more negative than the measured ones.", "threshold_shift_of_all_cells_V": {"mean": -0.371, "standard_error": 0.071, "cells": 128, "mean_from_the_stack_with_no_layer": -0.106}, "r2SCAN": {"vacuum_step_hafnia_less_silica_eV": -1.002, "slab_gap_eV": 4.067, "highest_filled_state_shares": {"O": 0.95, "Si": 0.0, "Hf": 0.04, "Y": 0.0, "Sc": 0.0}, "lowest_empty_state_shares": {"O": 0.48, "Si": 0.02, "Hf": 0.06, "Y": 0.44, "Sc": 0.01}, "threshold_shift_V": -0.616, "largest_force_left_eV_per_angstrom": 1.518, "dopants": {"Sc": {"effective_coordination_number": 4.46, "oxygen_bond_angstrom": 2.032, "share_of_its_oxygens_on_Si": 0.22, "share_of_its_oxygens_on_Hf": 0.78}, "Y": {"effective_coordination_number": 4.71, "oxygen_bond_angstrom": 2.226, "share_of_its_oxygens_on_Si": 0.32, "share_of_its_oxygens_on_Hf": 0.55}}, "Si_O_Si_bridges": 44, "oxygens_on_one_Si": 8, "O_O_bonds": 0}, "structure_from_the_learned_potentials": {"cell_angstrom": [10.5, 10.5, 29.0], "elements": "O O O O Si O Si O O O O O Si O O Si Si Si O Si Si O O O Si O Si O O Si O O O Si O O O O O Si Si O O Si O O O O O Si Si O O O O O O Si Si O Si O O O Si Si O O Si O O Si O O Hf Hf O O O O O O O O O Hf Hf O Hf O Hf Hf Hf Hf O O Hf O Hf O O O O O O O O Hf Hf O Hf Hf Hf O O O Hf O O O O O O Hf O Hf O O O O O O Hf Hf O O O Hf O O O O Hf Hf Y O O O Y Y O O O Y O Sc Sc Y O O O Y O O", "tags": "10110000110111101011100100001110110111110001000101110100000011100101001011211212112221121211122221221211121222221122222121121111121221211112221211111111111111111111", "positions_angstrom": [[2.288, 7.456, 10.233], [8.443, 6.073, 7.735], [7.658, 0.327, 17.781], [5.452, 7.444, 13.161], [9.724, 2.888, 8.217], [2.887, 0.908, 7.921], [4.263, 3.494, 6.889], [10.034, 6.24, 5.726], [0.777, 9.376, 10.019], [2.343, 3.472, 12.447], [4.219, 4.968, 6.222], [9.888, 6.56, 10.08], [3.637, 1.746, 9.154], [4.797, 6.748, 10.552], [2.852, 5.013, 10.252], [7.697, 0.242, 5.746], [3.0, 2.022, 12.194], [8.454, 5.959, 6.102], [7.193, 1.284, 11.165], [2.377, 4.929, 11.812], [4.983, 6.306, 12.113], [3.634, 6.554, 8.084], [2.22, 6.694, 5.92], [9.771, 1.426, 11.939], [1.938, 1.7, 6.835], [7.77, 4.581, 5.512], [6.352, 8.117, 6.006], [4.83, 7.526, 5.862], [7.717, 5.182, 10.027], [6.005, 0.282, 10.595], [8.146, 3.418, 11.863], [3.028, 2.708, 6.133], [8.917, 8.798, 8.86], [9.017, 5.584, 9.135], [8.655, 2.882, 7.029], [9.073, 2.089, 9.479], [3.518, 5.783, 12.642], [0.86, 5.437, 12.041], [2.215, 0.97, 13.159], [8.647, 2.045, 11.035], [7.491, 9.409, 8.39], [9.236, 10.458, 5.303], [0.541, 7.594, 7.82], [1.514, 8.508, 11.207], [6.641, 9.567, 5.274], [3.904, 3.24, 8.481], [10.012, 4.357, 8.851], [6.731, 9.658, 9.743], [6.643, 8.289, 7.589], [3.421, 6.456, 9.692], [7.668, 4.953, 11.628], [2.506, 8.985, 12.337], [7.672, 0.173, 7.381], [0.212, 7.919, 12.08], [0.144, 10.117, 7.588], [0.609, 8.67, 5.419], [5.844, 3.1, 6.718], [0.024, 8.908, 8.668], [0.727, 7.261, 6.22], [7.322, 1.73, 5.194], [10.168, 6.461, 11.681], [2.821, 1.787, 10.56], [4.523, 1.919, 12.703], [1.306, 0.767, 5.663], [0.179, 10.134, 5.957], [5.549, 7.415, 14.827], [0.671, 2.4, 7.636], [6.166, 5.163, 12.172], [3.73, 6.478, 6.486], [7.495, 7.1, 5.46], [5.061, 1.079, 9.544], [7.357, 3.101, 6.101], [2.263, 5.483, 19.63], [2.216, 1.89, 19.864], [7.398, 7.158, 23.378], [1.155, 3.644, 19.654], [10.192, 7.101, 18.182], [8.546, 1.909, 23.805], [5.724, 0.257, 14.853], [8.872, 3.66, 21.992], [4.843, 7.156, 18.206], [2.296, 8.885, 20.019], [3.296, 5.405, 23.803], [0.898, 3.656, 21.8], [0.859, 8.908, 23.758], [1.151, 0.155, 19.666], [8.934, 1.926, 18.566], [8.547, 8.907, 23.806], [6.231, 3.7, 19.675], [6.147, 3.661, 21.793], [3.702, 8.933, 18.556], [7.372, 10.148, 15.791], [1.113, 7.19, 19.658], [7.398, 3.659, 23.379], [3.302, 8.912, 23.802], [6.106, 8.91, 23.747], [4.738, 8.911, 22.272], [7.519, 1.847, 19.938], [9.99, 8.909, 22.283], [3.301, 1.909, 23.802], [0.269, 2.805, 15.008], [3.618, 3.659, 21.985], [5.059, 3.93, 17.878], [10.199, 3.663, 18.155], [9.09, 8.966, 16.392], [3.622, 7.159, 21.992], [6.717, 3.106, 15.077], [4.737, 1.911, 22.272], [7.401, 0.157, 23.379], [0.857, 1.91, 23.76], [9.989, 1.91, 22.284], [2.151, 3.657, 23.382], [6.331, 0.17, 19.628], [7.461, 5.406, 19.957], [8.87, 7.162, 21.987], [6.101, 5.41, 23.75], [2.151, 7.159, 23.383], [6.148, 7.157, 21.791], [0.9, 7.162, 21.799], [4.963, 5.359, 20.099], [3.621, 0.161, 21.986], [2.339, 7.496, 17.852], [5.0, 8.906, 20.161], [2.156, 0.158, 23.384], [5.027, 10.481, 18.103], [6.291, 7.137, 19.64], [7.701, 7.135, 18.087], [10.218, 1.989, 20.148], [5.003, 1.966, 20.025], [0.854, 5.413, 23.751], [7.481, 8.989, 19.765], [8.544, 5.411, 23.802], [4.735, 5.408, 22.274], [3.575, 5.416, 18.058], [6.105, 1.912, 23.746], [10.266, 8.874, 20.106], [10.264, 5.395, 20.136], [8.883, 5.425, 18.549], [7.651, 3.611, 18.134], [8.874, 0.159, 21.993], [0.9, 0.158, 21.803], [6.149, 0.158, 21.793], [9.018, 8.9, 18.435], [9.985, 5.412, 22.278], [3.671, 1.86, 18.23], [8.754, 5.965, 12.357], [5.708, 5.965, 15.479], [0.204, 6.588, 15.199], [0.052, 1.146, 13.852], [2.148, 7.369, 15.655], [8.426, 0.609, 14.504], [2.696, 5.46, 16.209], [4.165, 8.259, 15.171], [4.061, 10.011, 13.444], [2.433, 10.494, 18.028], [6.663, 4.415, 16.342], [8.863, 7.104, 15.728], [0.581, 4.435, 16.138], [6.966, 8.195, 15.172], [8.706, 5.249, 16.445], [2.339, 3.622, 17.937], [6.562, 1.796, 13.496], [5.407, 10.088, 11.873], [10.136, 0.228, 18.305]]}, "structure_after_r2SCAN": {"cell_angstrom": [10.5, 10.5, 29.0], "elements": "O O O O Si O Si O O O O O Si O O Si Si Si O Si Si O O O Si O Si O O Si O O O Si O O O O O Si Si O O Si O O O O O Si Si O O O O O O Si Si O Si O O O Si Si O O Si O O Si O O Hf Hf O O O O O O O O O Hf Hf O Hf O Hf Hf Hf Hf O O Hf O Hf O O O O O O O O Hf Hf O Hf Hf Hf O O O Hf O O O O O O Hf O Hf O O O O O O Hf Hf O O O Hf O O O O Hf Hf Y O O O Y Y O O O Y O Sc Sc Y O O O Y O O", "tags": "10110000110111101011100100001110110111110001000101110100000011100101001011211212112221121211122221221211121222221122222121121111121221211112221211111111111111111111", "positions_angstrom": [[2.32, 7.56, 10.358], [8.443, 6.073, 7.735], [8.072, 0.86, 17.236], [5.376, 7.301, 12.936], [9.724, 2.888, 8.217], [2.887, 0.908, 7.921], [4.263, 3.494, 6.889], [10.034, 6.24, 5.726], [0.829, 9.433, 9.97], [1.72, 3.49, 12.152], [4.219, 4.968, 6.222], [9.905, 6.516, 10.083], [3.565, 1.758, 9.138], [4.7, 6.57, 10.465], [2.515, 5.108, 10.125], [7.697, 0.242, 5.746], [2.556, 2.112, 12.027], [8.454, 5.959, 6.102], [7.036, 1.507, 10.994], [2.16, 4.96, 11.707], [4.915, 6.086, 11.999], [3.634, 6.554, 8.084], [2.22, 6.694, 5.92], [9.555, 1.179, 11.991], [1.938, 1.7, 6.835], [7.77, 4.581, 5.512], [6.352, 8.117, 6.006], [4.83, 7.526, 5.862], [7.697, 5.188, 9.977], [5.966, 0.331, 10.544], [8.314, 3.451, 11.806], [3.028, 2.708, 6.133], [8.917, 8.777, 8.852], [9.018, 5.575, 9.124], [8.655, 2.882, 7.029], [9.165, 2.052, 9.493], [3.506, 5.425, 12.507], [0.835, 5.762, 12.228], [1.854, 1.048, 13.028], [8.623, 1.995, 11.02], [7.491, 9.409, 8.39], [9.236, 10.458, 5.303], [0.541, 7.594, 7.82], [1.398, 8.578, 11.252], [6.641, 9.567, 5.274], [3.904, 3.24, 8.481], [10.012, 4.357, 8.851], [6.771, 9.694, 9.771], [6.643, 8.289, 7.589], [3.294, 6.48, 9.663], [7.659, 4.911, 11.562], [2.242, 8.901, 12.595], [7.672, 0.173, 7.381], [-0.075, 8.151, 11.913], [0.144, 10.117, 7.588], [0.609, 8.67, 5.419], [5.844, 3.1, 6.718], [0.024, 8.908, 8.668], [0.727, 7.261, 6.22], [7.322, 1.73, 5.194], [10.035, 6.607, 11.714], [2.579, 1.774, 10.414], [4.093, 2.166, 12.5], [1.306, 0.767, 5.663], [0.179, 10.134, 5.957], [5.438, 7.73, 14.496], [0.671, 2.4, 7.636], [6.112, 4.957, 12.027], [3.73, 6.478, 6.486], [7.495, 7.1, 5.46], [4.941, 1.026, 9.51], [7.357, 3.101, 6.101], [2.653, 6.024, 18.78], [2.659, 2.444, 19.072], [7.825, 7.704, 22.642], [1.596, 4.21, 18.857], [10.512, 7.698, 17.415], [8.972, 2.454, 23.07], [5.338, 0.798, 14.643], [9.299, 4.205, 21.257], [5.121, 7.632, 17.591], [2.698, 9.419, 19.244], [3.722, 5.95, 23.068], [1.325, 4.201, 21.064], [1.286, 9.453, 23.023], [1.584, 0.713, 18.913], [9.33, 2.476, 17.832], [8.974, 9.452, 23.07], [6.59, 4.236, 18.999], [6.573, 4.206, 21.058], [4.084, 9.407, 17.765], [6.961, 10.588, 15.563], [1.505, 7.728, 18.886], [7.825, 4.204, 22.644], [3.728, 9.457, 23.067], [6.532, 9.455, 23.012], [5.164, 9.456, 21.537], [7.985, 2.368, 19.279], [10.416, 9.454, 21.548], [3.727, 2.454, 23.066], [-0.152, 2.818, 14.957], [4.044, 4.204, 21.249], [5.352, 4.466, 17.283], [10.564, 4.306, 17.433], [9.17, 9.631, 15.612], [4.048, 7.704, 21.257], [6.531, 3.628, 14.627], [5.164, 2.456, 21.537], [7.828, 0.702, 22.644], [1.283, 2.455, 23.025], [10.416, 2.455, 21.549], [2.578, 4.202, 22.647], [6.762, 0.709, 18.948], [7.868, 5.968, 19.231], [9.297, 7.707, 21.252], [6.528, 5.955, 23.014], [2.578, 7.704, 22.648], [6.574, 7.702, 21.056], [1.327, 7.707, 21.063], [5.429, 5.905, 19.474], [4.048, 0.707, 21.25], [2.631, 8.033, 17.057], [5.386, 9.493, 19.413], [2.582, 0.703, 22.649], [5.644, 10.816, 17.207], [6.617, 7.65, 18.93], [8.015, 7.697, 17.301], [10.673, 2.523, 19.376], [5.434, 2.421, 19.242], [1.28, 5.958, 23.016], [7.897, 9.487, 19.076], [8.97, 5.957, 23.067], [5.161, 5.953, 21.539], [3.758, 5.92, 16.972], [6.532, 2.457, 23.011], [10.673, 9.444, 19.358], [10.678, 5.978, 19.394], [9.257, 5.996, 17.852], [7.985, 4.112, 17.476], [9.3, 0.704, 21.258], [1.326, 0.703, 21.068], [6.575, 0.703, 21.058], [9.395, 9.513, 17.729], [10.412, 5.957, 21.543], [4.096, 2.383, 17.416], [8.61, 6.045, 12.303], [5.511, 6.336, 15.258], [0.024, 7.149, 14.466], [-0.369, 1.019, 14.009], [1.981, 7.927, 14.903], [7.882, 1.035, 14.177], [2.5, 5.983, 15.355], [4.164, 8.672, 14.821], [3.808, 10.38, 13.302], [2.905, 11.04, 17.266], [6.85, 4.92, 15.859], [8.771, 7.703, 15.203], [0.459, 4.866, 15.211], [6.812, 8.595, 14.765], [8.843, 5.723, 15.752], [2.752, 4.095, 17.115], [6.212, 2.21, 13.167], [5.336, 10.276, 11.883], [10.592, 0.756, 17.508]]}, "run_times": ["melt and quench of 2 cells with the learned potential PET-MAD, 64 runs (164 atoms): 2,374 to 6,176 s each on 4 vCPUs (AMD EPYC, Intel Xeon).", "r²SCAN relaxation, 128 runs (164 atoms): 116 to 1,543 s each on 16 vCPUs (AMD EPYC, Intel Xeon).", "HSE06 single point, 4 runs (164 atoms): 417 to 856 s each on 16 vCPUs (AMD EPYC, Intel Xeon)."]}